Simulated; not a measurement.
{"formula": "CeZnSbN", "space_group": "P4/nmm", "property": "spin–orbit splittings at the band edges", "method": {"name": "r²SCAN with spin–orbit coupling", "program": "dft", "known_error": "In our tests on 11 semiconductors with no atom heavier than tellurium, r²SCAN's split-off energies were typically 5% under the measured ones (in Carrier and Wei, arXiv:cond-mat/0403409), while its gaps are usually too narrow, and its spin splittings have had only one test against measurement (Sakano et al., arXiv:1205.3005)."}, "notes": ["The bands, and so the gap, were made self-consistent with spin–orbit coupling, with no atom moved.", "The remaining notes are on the crystal's structure and ground state.", "With spin–orbit coupling a gap in r²SCAN is usually too narrow, so it needn't be nearer the real one than the gap without."], "caution": "The crystal's structure or ground state is in some doubt; see the notes after the results.", "values": {"r²SCAN_gap_without_the_coupling_eV": 0.12, "r²SCAN_gap_with_the_coupling_eV": 0.0}, "structure": {"origin_choice": 2, "cell": {"a": 4.111, "c": 9.586}, "sites": [["Ce", "2c", 0.25, 0.25, 0.3901], ["Zn", "2a", 0.75, 0.25, 0], ["Sb", "2c", 0.25, 0.25, 0.8161], ["N", "2b", 0.75, 0.25, 0.5]], "relaxed_in": "r²SCAN", "starting_structure": "a calculated one, made by putting other elements into a structure from the Materials Project or the Crystallography Open Database and relaxing it with the learned potential PET-OMat"}, "ground_state": {"method": "r²SCAN", "program": "dft", "energy_above_hull_meV_per_atom": 0, "magnetic_order": "none"}, "notes_on_the_results": {"notes": ["With the coupling any gap is under 0.05 eV in this functional, so there are no band edges to tell of.", "HSE06 with the coupling keeps a gap, of 0.17 eV.", "The remaining notes are on the crystal's structure and ground state.", "In r²SCAN, a gap as narrow as this crystal's is often half the real one, or less.", "Spin–orbit coupling takes the ground state's density of states at the Fermi level from 0.00 to 0.55 per eV per atom."]}, "run_times": {"this_property": ["r²SCAN+SOC single point with band energies (8 atoms, 100 k-points, with a search for the band edges over many further k-points): 11 s on 16 vCPUs (Intel Xeon)."]}}